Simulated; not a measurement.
{"formula": "TaVO5", "space_group": "Pnma", "property": "spin–orbit splittings at the band edges", "method": {"name": "r²SCAN with spin–orbit coupling", "program": "dft", "known_error": "In our tests on 11 semiconductors with no atom heavier than tellurium, r²SCAN's split-off energies were typically 5% under the measured ones (in Carrier and Wei, arXiv:cond-mat/0403409), while its gaps are usually too narrow, and its spin splittings have had only one test against measurement (Sakano et al., arXiv:1205.3005)."}, "notes": ["The bands, and so the gap, were made self-consistent with spin–orbit coupling, with no atom moved.", "The crystal has an inversion, which with time reversal keeps every level twofold, so no band's spins are split.", "Coordinates of k are in the reciprocal axes of the conventional cell.", "The remaining notes are on the crystal's structure and ground state.", "In our tests on thirteen oxides of pentavalent V, the gap in r²SCAN was from 13% narrower than the measured one to 30% wider, and more often wider."], "values": {"r²SCAN_gap_without_the_coupling_eV": 2.56, "r²SCAN_gap_with_the_coupling_eV": 2.55, "valence_top_at": "zone-boundary point k = (0.5, 0, 0.5)", "conduction_bottom_at": "Γ", "valence_spin_splitting_meV": 0, "valence_spin_splitting_coefficient_α_eV_Å": 0, "conduction_spin_splitting_meV": 0, "conduction_spin_splitting_coefficient_α_eV_Å": 0}, "structure": {"cell": {"a": 11.896, "b": 5.549, "c": 6.975}, "sites": [["Ta", "4c", 0.0586, 0.25, 0.1573], ["V", "4c", 0.3456, 0.25, 0.9701], ["O", "4a", 0, 0, 0], ["O", "4c", 0.2046, 0.25, 0.0276], ["O", "4c", 0.4233, 0.25, 0.1767], ["O", "8d", 0.1238, -0.0006, 0.3417]], "relaxed_in": "r²SCAN", "starting_structure": "a measured one from the Crystallography Open Database"}, "ground_state": {"method": "r²SCAN", "program": "dft", "energy_above_hull_meV_per_atom": 0, "magnetic_order": "none"}, "notes_on_the_results": {"notes": ["Without the coupling, neither edge is a threefold level that lies clear of the other bands, so no split-off energy is given."]}, "run_times": {"this_property": ["r²SCAN+SOC single point with band energies (28 atoms, 24 k-points, with a search for the band edges): 11 min on 16 vCPUs (AMD EPYC)."]}}